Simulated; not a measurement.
{"formula": "KCoF3", "space_group": "Pm-3m", "property": "the optical frequencies, with the atoms that move in each", "method": {"name": "lattice dynamics at Γ, starting from the crystal as relaxed in r²SCAN+U (U = 2.3 eV on Co)", "program": "our DFT code", "run_in": "r²SCAN+U", "as_run": ["Our DFT code calculated the vibrations at Γ from displacements in r²SCAN+U, for the relaxed crystal, in its magnetic order and averaged over that order's domains."], "in_general": "The harmonic frequencies at the zone centre of the primitive cell are calculated in the ground state's own method and magnetic order, for a metal or an insulator. They leave out the longitudinal shift, anharmonicity and the rest of the zone, so they can't show that a crystal is stable. Against 15 or more crystals' measurements, r²SCAN's and HSE06's highest frequency was typically 2 or 3% off, more if soft. Our DFT code gives the force constants, or VASP the forces on displaced atoms, from which our own scripts take them. The scripts impose the crystal's symmetry and the acoustic sum rule, and find the modes."}, "structure": {"cell": {"a": 4.064}, "sites": [["K", "1a", 0, 0, 0], ["Co", "1b", 0.5, 0.5, 0.5], ["F", "3c", 0, 0.5, 0.5]], "relaxed_in": "r²SCAN+U (U = 2.3 eV on Co)", "starting_structure": "a measured one from the Crystallography Open Database"}, "values": {"lowest_optical_vibration_at_Γ_in_cm⁻¹": 128, "highest_vibration_at_Γ_without_the_longitudinal_shift_in_cm⁻¹": 443}, "notes_on_the_results": {"notes": ["Our DFT code calculated the vibrations at Γ from displacements in r²SCAN+U, for the relaxed crystal, in its magnetic order and averaged over that order's domains.", "Optical vibrations at Γ in cm⁻¹, each with the element that has the largest share of its kinetic energy: 128 (×3, 75% K), 167 (×3, 100% F), 217 (×3, 65% F), 443 (×3, 84% F). In a polar crystal these are the transverse frequencies.", "Each element's frequency in cm⁻¹, if one of its atoms moved in every primitive cell, all in step, with the other atoms held, as a root mean square over sites and directions: K 110, Co 221 and F 275. The root mean square of all the frequencies at Γ, with the three acoustic ones as zero, is 240 cm⁻¹."]}, "run_times": {"this_calculation": ["Our DFT code, r²SCAN+U finite-difference Γ-point phonons with their ground state (10 atoms, 4×4×4 k-mesh, spin-polarised): 2.5 min on 16 vCPUs (AMD EPYC)."]}}